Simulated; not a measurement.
{"formula": "Zr4CBi2N", "space_group": "P-3m1", "property": "optical response and colour of a metal", "method": {"name": "r²SCAN", "program": "dft", "known_error": "In our tests on 21 metals, its reflectance near 633 nm missed the measured one by 4 percentage points in the median, but by 19 to 28 in copper, TiN and AuAl₂, and in an earlier test by 38 in VN."}, "notes": ["The spectrum is that of independent particles, without local fields or spin–orbit coupling. The free electrons' damping isn't calculated, but taken as 0.1 eV. The transitions between bands are smeared by 0.1 eV, and their lifetimes, which would smooth peaks and dips, are left out.", "A reflectance is a flat surface's at normal incidence, and the colour is that of its mirror reflection in daylight. They and ε are means over polarisations. The film is free-standing and has that mean ε, and the sunlight is AM1.5G. The sphere is far smaller than the wavelength, and a value for a range is a mean over photon energy. The dip is the lowest clear local minimum from 390 to 750 nm, and its place is only rough.", "The lowest plasmon is taken as the first energy at which ε₁ rises through zero with an ε₂ under 2, or under 5 if that zero is sharp. The strongest peak of energy loss can lie far higher. Over 8 eV ε₁ often grazes zero, so the plasmon can be many eV wide, and another zero could have counted. Its energy hasn't been tested against measurement."], "values": {"unscreened_plasma_energy_of_free_electrons_eV": 4.66, "least_unscreened_plasma_energy_over_polarisations_eV": 3.4, "polarisation_of_plasmon_and_onset": "across c", "lowest_plasmon_eV": 16.95, "interband_onset_eV": null, "reflectance_percent": {"450 nm": 46, "550 nm": 49, "633 nm": 53, "650 nm": 54}, "permittivity_at_633_nm": {"ε1": -2.4, "ε2": 16}, "dip_in_reflectance": {"wavelength_nm": 470, "reflectance_percent": 44}, "interband_ε2": {"0.5 eV": 47, "0.75 eV": 28, "1 eV": 35, "1.25 eV": 32, "1.5 eV": 23, "2 eV": 16, "3 eV": 13, "5 eV": 11}, "plasmonic_quality_−ε1/ε2_at_633_nm": 0.15, "colour_CIELAB": {"L*": 76, "a*": 2, "b*": 4, "C*": 5}, "sunlight_absorbed_by_an_opaque_piece_percent": 42, "daylight_through_a_10_nm_film_percent": 31, "width_of_hyperbolic_range_eV": 0.0, "absorption_of_a_small_sphere_in_water_um2_per_um3": {"400 to 700 nm": 16, "700 to 1350 nm": 5.3}, "mean_interband_ε2_from_800_to_2500_nm": 31}, "structure": {"cell": {"a": 3.5, "c": 13.957}, "sites": [["Zr", "2d", "1/3", "2/3", 0.0852], ["Zr", "2d", "1/3", "2/3", 0.4205], ["C", "1a", 0, 0, 0], ["Bi", "2d", "1/3", "2/3", 0.7455], ["N", "1b", 0, 0, 0.5]], "relaxed_in": "r²SCAN", "starting_structure": "a calculated one from the Open Quantum Materials Database"}, "ground_state": {"method": "r²SCAN", "program": "dft", "energy_above_hull_meV_per_atom": 90, "magnetic_order": "none"}, "notes_on_the_results": {"notes": ["The free electrons' plasma energy is 4.66 eV (5.2 across c and 3.4 along c). The plasmon is given for light polarised across c, where the crystal conducts best. That polarisation's ε₁ first rises through zero at 2.58 eV, but with an ε₂ of 12 that is too damped to count as a plasmon. The lowest zero that is sharp, or has little loss, is the plasmon at 16.95 eV.", "Up to 8 eV, the mean ε₂ of the transitions between bands has a local peak of 14 at 4.8 eV. For light polarised across c, the ε₂ of the transitions between bands is already over 1 at 0.3 eV, the lowest energy that is looked at, so no onset is given. A clear window, in which it stays under 1 just above the plasmon, is looked for only where the plasmon lies under 5 eV.", "At 633 nm, by axis, ε is −5.4 + 18i across c and 3.7 + 13i along c. Depending on the polarisation, it reflects 58% across c and 43% along c, a contrast of 16 points by the unrounded values.", "The absorption of a small sphere of it in water has no strong, clear peak between 0.5 and 5 eV, but rises to 52 μm² per μm³ by 5 eV. The sphere's plasmon needs ε₁ near −3.5 and a small ε₂.", "From 2.82 eV to 4.49 eV, ε₁ is negative for one polarisation and positive for another, and that is the widest of several such stretches. But to count as hyperbolic it has to be larger in size than ε₂ in both, and no such range is 0.05 eV wide. Within that stretch it comes nearest at 3.76 eV, where ε is −1.6 + 9.5i across c and 1.9 + 11i along c."]}, "run_times": {"this_property": ["r²SCAN single point with independent-particle optics (8 atoms, 576 k-points, 110 bands, k·p interpolation between the k-points): 54 s on 4 vCPUs (AMD EPYC)."]}}